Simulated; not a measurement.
{"formula": "BiAsS3", "space_group": "Pnma", "property": "Seebeck coefficient against doping and temperature", "of": {"carriers": "electrons"}, "method": {"name": "Boltzmann equation at a constant relaxation time, on r²SCAN's bands with spin–orbit coupling and without rVV10", "program": "The DFT code and BoltzTraP2 26.3.1", "known_error": "In our tests on 18 doped crystals with gaps under 1 eV in r²SCAN, it missed 76 measured coefficients by 24 μV/K in the median, and nine in ten by under 100. Our checks add no k-points between the lines that a note describes, so a value can occasionally be off by several times what they show, above all where many bands cross near an edge, as in a supercell."}, "notes": ["Each mass is that of one parabolic band with as many electrons and the same conductivity or Seebeck coefficient. Those are of the electrons alone, and count the undoped crystal's own among them.", "While one sign of carrier conducts, the coefficient depends on how the relaxation time changes with energy, and not on its length. The second set of values has scattering in proportion to the density of states, which in doped crystals missed measurements by more, nearly always falling short, and sometimes had the wrong sign.", "The highest power factor is sought among the dopings of 10¹⁷ to 10²¹ per cm³ that give the coefficient the carriers' own sign, and leave the Fermi level within 0.5 eV of the gap.", "Doping only moves the Fermi level in the static crystal's bands, which is crude at 10²¹ per cm³. Phonon drag and polarons are left out, and whether the crystal can be so doped or so heated isn't calculated.", "The remaining notes are on the crystal's structure and ground state.", "With spin–orbit coupling a gap in r²SCAN+rVV10 is usually too narrow, so it needn't be nearer the real one than the gap without."], "caution": "Some of these results are doubtful; see the notes after them.", "structure": {"cell": {"a": 9.406, "b": 3.783, "c": 13.197}, "sites": [["Bi", "4c", 0.0041, 0.25, 0.1391], ["As", "4c", 0.1549, 0.25, 0.5696], ["S", "4c", 0.1611, 0.25, 0.973], ["S", "4c", 0.3028, 0.25, 0.7099], ["S", "4c", 0.4859, 0.25, 0.1263]], "relaxed_in": "r²SCAN+rVV10", "starting_structure": "a calculated one from the Alexandria database"}, "values": {"net_doping_per_cm3": [1e+18, 1e+19, 1e+20, 1e+21], "seebeck_coefficient_microvolt_per_K": {"300 K": [-464, -270, -101, -18], "600 K": [-552, -355, -168, -48], "900 K": [-458, -410, -222, -80]}, "seebeck_coefficient_with_scattering_by_density_of_states_microvolt_per_K": {"300 K": [-404, -214, -62, 22], "600 K": [-492, -296, -110, 28], "900 K": [-492, -346, -154, 7]}, "seebeck_coefficient_by_axis_microvolt_per_K": {"a": {"300 K": [-460, -266, -90, -41], "600 K": [-533, -335, -142, -56], "900 K": [-363, -384, -197, -77]}, "b": {"300 K": [-468, -274, -106, -13], "600 K": [-558, -361, -174, -38], "900 K": [-528, -415, -224, -70]}, "c": {"300 K": [-421, -227, -77, -95], "600 K": [-539, -346, -183, -172], "900 K": [38, -447, -297, -196]}}, "conductivity_over_relaxation_time_1e18_per_ohm_m_s": {"300 K": [0.082, 0.81, 7.3, 28], "600 K": [0.067, 0.66, 5.9, 27], "900 K": [0.076, 0.49, 4.5, 24]}, "conductivity_over_relaxation_time_by_axis_1e18_per_ohm_m_s": {"a": {"300 K": [0.055, 0.55, 4.8, 8.3], "600 K": [0.041, 0.4, 3.4, 9.7], "900 K": [0.044, 0.27, 2.3, 9.7]}, "b": {"300 K": [0.18, 1.8, 17, 74], "600 K": [0.15, 1.5, 14, 65], "900 K": [0.17, 1.1, 10, 56]}, "c": {"300 K": [0.011, 0.11, 0.63, 2.7], "600 K": [0.007, 0.068, 0.56, 4.4], "900 K": [0.015, 0.058, 0.53, 5.2]}}, "undoped_seebeck_coefficient_microvolt_per_K": {"600 K": -446, "900 K": -283}, "undoped_seebeck_coefficient_with_scattering_by_density_of_states_microvolt_per_K": {"600 K": -736, "900 K": -490}, "undoped_seebeck_coefficient_by_axis_microvolt_per_K": {"a": {"600 K": -286, "900 K": -108}, "b": {"600 K": -669, "900 K": -458}, "c": {"600 K": 574, "900 K": 403}}, "undoped_conductivity_over_relaxation_time_1e18_per_ohm_m_s": {"600 K": 0.0015, "900 K": 0.049}, "undoped_conductivity_over_relaxation_time_by_axis_1e18_per_ohm_m_s": {"a": {"600 K": 0.001, "900 K": 0.032}, "b": {"600 K": 0.003, "900 K": 0.099}, "c": {"600 K": 0.00049, "900 K": 0.017}}, "undoped_carriers_of_each_sign_per_cm3": {"600 K": 1.7e+16, "900 K": 7.5e+17}, "fermi_level_above_the_conduction_band_bottom_eV": {"300 K": [-0.07, -0.01, 0.09, 0.31], "600 K": [-0.21, -0.09, 0.05, 0.28], "900 K": [-0.35, -0.2, -0.01, 0.25]}, "conductivity_mass_in_electron_masses": {"300 K": [0.34, 0.35, 0.38, 1.0], "600 K": [0.42, 0.43, 0.48, 1.1], "900 K": [0.57, 0.58, 0.63, 1.2]}, "seebeck_mass_in_electron_masses": {"300 K": [0.79, 0.8, 0.79, 0.61], "600 K": [0.79, 0.79, 0.78, 0.8], "900 K": [0.83, 0.83, 0.83, 0.93]}, "highest_power_factor_over_relaxation_time_1e10_W_per_m_K2_s": {"300 K": 8.4, "600 K": 17, "900 K": 24}, "doping_at_that_power_factor_per_cm3": {"300 K": 5e+19, "600 K": 1e+20, "900 K": 2e+20}, "seebeck_coefficient_at_that_power_factor_microvolt_per_K": {"300 K": -147, "600 K": -168, "900 K": -173}, "gap_of_these_bands_eV": 0.92}, "ground_state": {"method": "r²SCAN+rVV10", "program": "dft", "energy_above_hull_meV_per_atom": 49, "magnetic_order": "none"}, "notes_on_the_results": {"notes": ["The undoped crystal's own electrons and holes change the coefficient by 10 μV/K or more up to 10¹⁸ per cm³ at 900 K, and the second set's often at heavier doping and lower temperature too. Those values hang on the gap, and on giving electrons and holes the same relaxation time. r²SCAN usually makes a gap too narrow. HSE06 gives these bands a gap of 1.29 eV.", "The bands have a gap of 0.92 eV, against a gap of 1.03 eV without spin–orbit coupling.", "The sums count the calculated bands' states within 1.2 eV of the band edges, with BoltzTraP2's limit on the Fermi function's argument (fd._FD_XMAX) set to 60. For the second set, our script finds the mean squared velocity at each energy in bins of 0.005 meV, on up to eight randomly shifted k-meshes.", "BoltzTraP2 interpolated the bands from 1,143 k-points that symmetry leaves distinct, and misses further points near the edges by about 1 meV. The crystal's lattice planes lie up to 13.2 Å apart, so each k-point near a band edge was put on a line of 16 across the zone, at right angles to those planes. As a check, the sums were repeated with lines of half as many, and with a Fourier series that is smoother from one line to the next, each time with other random shifts. That changes the given tables of Seebeck coefficients and conductivities by 4% or less, with a coefficient's size taken as at least 86 μV/K and at most 500.", "The undoped values hang on the gap, and the coefficient above all on the assumption that electrons and holes have the same relaxation time. At 600 K they hold only for a perfect crystal, since a real one's defects can outnumber so few carriers. At 300 K so few carriers cross the gap that they aren't given.", "The values without an axis are for grains of all orientations side by side. It can conduct under 5% as well along c as it does at best, so the coefficient there is of little use, and a few carriers of the other sign can set it.", "The remaining notes are on the crystal's structure and ground state.", "Spin–orbit coupling narrows the gap in r²SCAN+rVV10 little, if at all. In our tests on such compounds of Pb, Bi or Po, that gap was typically 20 to 30% narrower than HSE06's, which may itself be too wide."]}, "run_times": {"this_property": ["r²SCAN single point, 2 runs (20 atoms): 10 s (20 k-points) and 21 s (84 k-points) on 4 vCPUs (AMD EPYC).", "r²SCAN single point with band energies, 3 runs (20 atoms, 20 k-points): from 8 s (bands at 26 k-points) to 15 s (bands at 68 k-points) on 16 vCPUs (AMD EPYC), summing to 31 s.", "r²SCAN single point with band energies (20 atoms, 20 k-points, bands at 7 k-points): 11 s on 4 vCPUs (AMD EPYC).", "r²SCAN+SOC single point with band energies, 4 runs (20 atoms, 20 k-points): from 22 s (bands at 24 k-points) to 1.9 min (bands at 157 k-points) on 16 vCPUs (AMD EPYC), summing to 4.6 min.", "r²SCAN+SOC single point with band energies, 4 runs (20 atoms, 20 k-points): from 2.3 min (bands at 200 k-points) to 5.5 min (bands at 199 k-points) on 16 vCPUs (Intel Xeon), summing to 15 min.", "BoltzTraP2, band interpolation and Boltzmann transport, 3 runs (20 atoms, 15 bands): from 33 s to 43 s (both of those: 1,143 irreducible k-points) on 4 vCPUs (AMD EPYC), summing to 1.8 min.", "Together these used 5.5 vCPU-hours."]}}